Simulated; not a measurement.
{"formula": "Na2NiPdF8", "space_group": "Cmmm", "property": "effective masses", "method": {"name": "r²SCAN+U without spin–orbit coupling or phonons, as the bare bands' conductivity masses, averaged over each edge's carriers at 300 K", "program": "The DFT code and BoltzTraP2 26.3.1"}, "notes": ["A carrier's mass is the harmonic mean over directions.", "The distance to the next band is the least at one k-point, among the states within 0.1 eV of the edge.", "A density-of-states mass is that of one band with both spins which would hold as many carriers.", "The moments are held in their order, which a real crystal may have lost at 300 K. Another order, even of nearly the same energy, can halve or double a heavy mass.", "Values are capped at 50 mₑ. A heavier mass is only rough, and the interpolation's noise can make it far too light.", "These masses can depend strongly on the U, and with the same U two codes differed by a quarter in one of our tests. Real carriers in such a crystal may hop as small polarons, which are left out.", "Coordinates of k are in the reciprocal axes of the conventional cell.", "The remaining notes are on the crystal's structure and ground state.", "In our tests on five chlorides and bromides, the gap in r²SCAN with a U was up to 1.5 eV too narrow. We have tested no fluoride, whose gap may be several eV too narrow.", "r²SCAN+U can choose the wrong magnetic order, or give one to a crystal that really has none."], "caution": "Some of these results are doubtful; see the notes after them.", "structure": {"cell": {"a": 6.84, "b": 7.207, "c": 6.385}, "sites": [["Na", "4k", 0, 0, 0.2403], ["Ni", "2b", 0.5, 0, 0], ["Pd", "2c", 0.5, 0, 0.5], ["F", "4g", 0.2246, 0, 0], ["F", "4h", 0.221, 0, 0.5], ["F", "8n", 0, 0.3246, 0.2719]], "relaxed_in": "r²SCAN+U (U = 2.4 eV on Ni)", "starting_structure": "a calculated one from the Alexandria database"}, "values": {"electron_mass_mₑ": 7.8, "electron_masses_by_direction_mₑ": {"along c": 3.0, "along b": 25, "along a": "over 50"}, "electron_density_of_states_mass_mₑ": 11, "effective_density_of_conduction_states_at_300_K_per_cm3": 9.7e+20, "conduction_bottom_at": "near k = (0.03, 0.33, 0.5)", "distance_to_the_next_conduction_band_of_its_spin_eV": 0.19, "distance_to_the_conduction_bottom_of_the_other_spin_eV": 0.03, "hole_mass_mₑ": 12, "hole_masses_by_direction_mₑ": {"along a": 5.2, "along c": 31, "along b": 39}, "hole_density_of_states_mass_mₑ": 12, "effective_density_of_valence_states_at_300_K_per_cm3": 1.1e+21, "valence_top_at": "zone-boundary point k = (0, 1, 0)", "distance_to_the_next_valence_band_of_its_spin_eV": 0.08, "distance_to_the_valence_top_of_the_other_spin_eV": 0.01}, "ground_state": {"method": "r²SCAN+U", "program": "dft", "energy_above_hull_meV_per_atom": 76, "magnetic_order": "ferromagnetic", "kind_of_order_is_decided_in_this_method": false}, "notes_on_the_results": {"notes": ["Electrons, whose edge lies at a point near k = (0.03, 0.33, 0.5): 2.97 mₑ along c, 24.7 along b and 130 along a, with a harmonic mean of 7.80. Their density-of-states mass, that of one band with both spins which would hold as many carriers as all their valleys do, is 11.4 mₑ. At the edge's own wavevector, the next band of its spin lies 0.35 eV higher. Among the states within 0.1 eV of the edge, that vertical distance falls to about 0.19 eV. The other spin's edge lies about 0.03 eV higher.", "The gap of these bands, 1.35 eV, is well under HSE06's, 2.48, but HSE06 can overstate the gaps of such compounds, so either may be the nearer.", "The remaining notes are on the crystal's structure and ground state.", "The magnetic order is undecided, since the lowest states are too close to rank with confidence."], "on_the_method": {"known_error": "We have no test on magnets or on bands as narrow as its electrons' and holes', whose masses depend strongly on the functional and the U, and whose real carriers often hop as small polarons."}}, "run_times": {"this_property": ["r²SCAN+U single point with band energies, 4 runs (12 atoms, 256 k-points, spin-polarised): from 12 s (bands at 288 k-points) to 46 s (bands at 320 k-points) on 16 vCPUs, summing to 1.9 min.", "r²SCAN+U single point with band energies (12 atoms, 256 k-points, bands at 1 k-point, spin-polarised): 32 s on 4 vCPUs (Intel Xeon).", "BoltzTraP2, band interpolation and Boltzmann transport (12 atoms, 8 bands, 323 irreducible k-points): 11 s on 4 vCPUs (Intel Xeon).", "Together these used 33 vCPU-minutes."]}}